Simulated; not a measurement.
{"formula": "GeS2", "space_group": "Fdd2", "property": "dielectric response", "method": {"name": "r²SCAN perturbation theory for the field, and r²SCAN+rVV10 finite displacements for the vibrations, at 0 K", "program": "dft", "known_error": "In our tests against measurements, in r²SCAN, electronic permittivities of main-group and closed-shell compounds were typically 4% too high (65 crystals), and static ones under 20 were 4% off (85, mostly measured at room temperature)."}, "notes": ["The indices and the reflectance, at normal incidence, hold well below the gap and above the vibrations, and the polarisability is by Clausius and Mossotti's relation. A single permittivity is a mean over directions, and the single index and the reflectance follow from the mean electronic permittivity. The principal indices are listed lowest first, and the birefringence is their spread.", "Tensors have x along a and y in the plane of a and b, and a Born tensor is that of the atom at its site's listed position, with a row for each direction of the field. An element's sites are numbered in the structure's order.", "The listed frequencies are harmonic, at Γ and transverse, with each degenerate set given once. Stability away from Γ wasn't calculated.", "The static permittivity is for a cell that keeps its shape, so it leaves out any part from a piezoelectric strain.", "The remaining notes are on the crystal's structure and ground state.", "The gap in r²SCAN+rVV10 is typically 20 to 30% too narrow, by our tests."], "values": {"static_permittivity": 7.0, "electronic_permittivity": 4.84, "ionic_permittivity": 2.17, "refractive_index": 2.2, "principal_refractive_indices": [2.081, 2.234, 2.276], "birefringence": 0.195, "reflectance_below_the_gap": 0.14, "electronic_polarisability_Å3_per_formula_unit": 10.2, "static_permittivity_tensor": [[7.25, 0, 0], [0, 8.48, 0], [0, 0, 5.29]], "electronic_permittivity_tensor": [[4.99, 0, 0], [0, 5.18, 0], [0, 0, 4.33]], "born_charges_e": [{"site": "Ge1", "mean": 2.76, "tensor": [[2.77, -0.55, 0], [1.09, 3.47, 0], [0, 0, 2.03]]}, {"site": "Ge2", "mean": 2.71, "tensor": [[2.96, 0.85, 0.67], [0.23, 3.21, -0.19], [0.77, 0.46, 1.97]]}, {"site": "S1", "mean": -1.43, "tensor": [[-1.23, 0.74, -0.06], [0.47, -2.03, 0.04], [0.15, -0.23, -1.02]]}, {"site": "S2", "mean": -1.34, "tensor": [[-1.9, 0.13, 0.83], [0.13, -1.02, -0.07], [0.8, -0.07, -1.1]]}, {"site": "S3", "mean": -1.33, "tensor": [[-1.21, 0.39, 0.49], [0.55, -1.9, -0.64], [0.37, -0.58, -0.87]]}], "infrared_active_frequencies_cm-1": [37, 49, 53, 74, 95, 100, 100, 100, 104, 118, 129, 133, 137, 145, 145, 163, 174, 180, 183, 230, 339, 345, 348, 361, 366, 368, 370, 373, 376, 377, 388, 399, 403, 404, 408, 423, 433, 434], "permittivity_that_each_adds": [0.0, 0.0, 0.0, 0.01, 0.03, 0.0, 0.07, 0.03, 0.03, 0.01, 0.0, 0.05, 0.24, 0.35, 0.0, 0.0, 0.0, 0.02, 0.19, 0.0, 0.0, 0.18, 0.1, 0.12, 0.27, 0.0, 0.24, 0.02, 0.01, 0.06, 0.0, 0.01, 0.02, 0.0, 0.01, 0.01, 0.05, 0.01], "other_optical_frequencies_cm-1": [48, 100, 104, 119, 133, 180, 203, 346, 370, 376, 389, 413, 421], "highest_polar_longitudinal_frequency_cm-1": 442}, "measured": ["Measured: refractive index 2.25 (orthorhombic, single crystal, least principal value, yellow light)."], "structure": {"cell": {"a": 11.762, "b": 22.524, "c": 6.885}, "sites": [["Ge", "8a", 0, 0, 0], ["Ge", "16b", 0.1243, 0.1124, 0.2664], ["S", "16b", 0.0497, 0.4258, 0.3032], ["S", "16b", 0.0595, 0.3716, 0.8175], ["S", "16b", 0.0908, 0.2712, 0.4115]], "relaxed_in": "r²SCAN+rVV10", "starting_structure": "a calculated one from the Materials Project"}, "ground_state": {"method": "r²SCAN+rVV10", "program": "dft", "energy_above_hull_meV_per_atom": 6, "magnetic_order": "none"}, "notes_on_the_results": {"notes": ["Of the 2.17 that the ions add to the mean permittivity, 0.35 comes from the vibration at 145 cm⁻¹ (kinetic energy 59% S and 41% Ge), 0.27 from that at 366 cm⁻¹ (73% S and 27% Ge) and 0.24 from that at 137 cm⁻¹ (63% S and 37% Ge). The polar vibrations' mean frequency, weighted by what each adds and taken over inverse squares, is 186 cm⁻¹. That leaves out those under 100 cm⁻¹, which together add only 0.05.", "The lowest optical vibration's kinetic energy is 65% S and 35% Ge, and the highest one's 59% S and 41% Ge.", "The remaining notes are on the crystal's structure and ground state.", "The crystal's relaxation began in space group Pc with 36 atoms in the primitive cell, and ended within 0.03 Å of the higher symmetry of space group Fdd2.", "The crystal lies 6 meV per atom above another structure of this formula, a measured one (COD 1528803) in space group I-42d."]}, "run_times": {"this_property": ["r²SCAN+rVV10 finite-difference Γ-point phonons with their ground state (18 atoms, 32 k-points): 2.5 min on 16 vCPUs (Intel Xeon).", "r²SCAN DFPT permittivity and Born charges with their ground state (18 atoms, 32 k-points, further k-points of its own for the field's response): 21 s on 16 vCPUs (AMD EPYC).", "Together these used 46 vCPU-minutes."]}}